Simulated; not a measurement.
{"formula": "C5H5NO3S", "space_group": "P2_1/c", "property": "electric field gradients and quadrupole couplings", "method": {"name": "r²SCAN+rVV10", "program": "dft", "known_error": "In our tests on 74 crystals, 83 quadrupole couplings of various elements lay typically 10% from the measured ones, and within 25% four times in five, though small ones can be far off."}, "notes": ["The gradients are for atoms at rest. Vzz is the tensor's principal value of largest size. A coupling is the size of eQVzz/h, for the isotope's tabulated quadrupole moment Q (Stone, IAEA, INDC(NDS)-0833, 2021). A site's number counts its element's sites in the structure's order.", "Our tests had no ²H, and no ¹⁴N in a molecule. Where water or a CH₃, NH₃ or NH₄ group turns, a measured coupling is an average, and can be far smaller.", "The remaining notes are on the crystal's structure and ground state.", "In a crystal of molecules, the gap in r²SCAN+rVV10 was typically 35 to 45% narrower than by G₀W₀ in our tests."], "caution": "Some of these results are doubtful; see the notes after them.", "structure": {"cell": {"a": 5.187, "b": 15.159, "c": 7.742, "beta": 112}, "sites": [["C", "4e", 0.0746, 0.1241, 0.4239], ["C", "4e", 0.1709, 0.6655, 0.186], ["C", "4e", 0.1556, 0.0861, 0.1508], ["C", "4e", 0.2464, 0.6659, 0.3761], ["C", "4e", 0.2424, 0.0847, 0.3423], ["H", "4e", 0.1366, 0.6263, 0.5954], ["H", "4e", 0.3058, 0.6966, 0.1266], ["H", "4e", 0.272, 0.0559, 0.0758], ["H", "4e", 0.4339, 0.6966, 0.4714], ["H", "4e", 0.4375, 0.0537, 0.4238], ["O", "4e", 0.0985, 0.6226, 0.8073], ["O", "4e", 0.3131, 0.2102, 0.7272], ["O", "4e", 0.3449, 0.0493, 0.7461], ["N", "4e", 0.0841, 0.6256, 0.4519], ["S", "4e", 0.1703, 0.1259, 0.6706]], "relaxed_in": "r²SCAN+rVV10", "starting_structure": "a measured one from the Crystallography Open Database"}, "values": {"sites": {"C1": {"Vzz_1e21_V_per_m2": 3.3, "asymmetry": 0.54}, "C2": {"Vzz_1e21_V_per_m2": 3.19, "asymmetry": 0.25}, "C3": {"Vzz_1e21_V_per_m2": -3.28, "asymmetry": 0.8}, "C4": {"Vzz_1e21_V_per_m2": -3.56, "asymmetry": 0.76}, "C5": {"Vzz_1e21_V_per_m2": 3.18, "asymmetry": 0.29}, "H1": {"Vzz_1e21_V_per_m2": 2.44, "asymmetry": 0.15, "isotope": "2H", "quadrupole_coupling_size_MHz": 0.169, "highest_NQR_line_MHz": 0.133}, "H2": {"Vzz_1e21_V_per_m2": 2.87, "asymmetry": 0.03, "isotope": "2H", "quadrupole_coupling_size_MHz": 0.199, "highest_NQR_line_MHz": 0.151}, "H3": {"Vzz_1e21_V_per_m2": 2.72, "asymmetry": 0.05, "isotope": "2H", "quadrupole_coupling_size_MHz": 0.188, "highest_NQR_line_MHz": 0.144}, "H4": {"Vzz_1e21_V_per_m2": 2.69, "asymmetry": 0.05, "isotope": "2H", "quadrupole_coupling_size_MHz": 0.186, "highest_NQR_line_MHz": 0.142}, "H5": {"Vzz_1e21_V_per_m2": 2.87, "asymmetry": 0.04, "isotope": "2H", "quadrupole_coupling_size_MHz": 0.199, "highest_NQR_line_MHz": 0.151}, "O1": {"Vzz_1e21_V_per_m2": 12.2, "asymmetry": 0.3, "isotope": "17O", "quadrupole_coupling_size_MHz": 7.55, "highest_NQR_line_MHz": 2.22}, "O2": {"Vzz_1e21_V_per_m2": 11.7, "asymmetry": 0.31, "isotope": "17O", "quadrupole_coupling_size_MHz": 7.26, "highest_NQR_line_MHz": 2.14}, "O3": {"Vzz_1e21_V_per_m2": 11.9, "asymmetry": 0.28, "isotope": "17O", "quadrupole_coupling_size_MHz": 7.36, "highest_NQR_line_MHz": 2.17}, "N": {"Vzz_1e21_V_per_m2": 1.9, "asymmetry": 0.46, "Vzz_axis": "at 89° to the line to its nearest atom, an H", "isotope": "14N", "quadrupole_coupling_size_MHz": 0.941, "highest_NQR_line_MHz": 0.813}, "S": {"Vzz_1e21_V_per_m2": 1.14, "asymmetry": 0.96, "isotope": "33S", "quadrupole_coupling_size_MHz": 1.92, "highest_NQR_line_MHz": 1.09}}}, "ground_state": {"method": "r²SCAN+rVV10", "program": "dft", "energy_above_hull_meV_per_atom": 229, "magnetic_order": "none"}, "notes_on_the_results": {"notes": ["By Löwdin's projections, N's p orbital along the axis of Vzz holds 1.19 electrons, and the two across it 1.35 each on average. These counts move charge from anions to cations, so they compare only between sites with like neighbours, and to about 0.03 electron. In our tests an imbalance of under 0.2 electron followed the gradient poorly.", "Where the asymmetry is near 1, Vzz's sign and axis say little.", "The remaining notes are on the crystal's structure and ground state.", "Its volume ends 8% smaller than in the measured structure from which it began. The calculation leaves out thermal and zero-point expansion."]}, "run_times": {"this_property": ["r²SCAN+rVV10 single point with electric field gradients (60 atoms, 72 k-points): 33 s on 16 vCPUs (Intel Xeon).", "r²SCAN+rVV10 single point (60 atoms, 72 k-points): 82 s on 16 vCPUs (Intel Xeon).", "Together these used 31 vCPU-minutes."]}}